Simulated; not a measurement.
{"formula": "C13H11N3O7", "space_group": "P2_1", "property": "orbital make-up of the electronic states", "method": {"name": "r²SCAN+rVV10, with Löwdin's projections of the states", "program": "our DFT code", "known_error": "In our tests on 61 crystals, our DFT code and VASP agreed within 0.05 eV on a centre and 1 point on a share nine times in ten, but another choice of orbitals often changes a share by 10 to 60% of itself, and typically moves a centre by 0.1 eV, or by 0.3 for an early metal's d and 0.7 for a metal's p."}, "notes": ["Our DFT code projects the states on free atoms' orbitals, made orthogonal by Löwdin's method, and our own script averages over energy, so counts and shares are approximate.", "A shell's centre is the mean energy of the middle 80% of its filled states, over all its element's atoms, and its marks are the means around their 10% and 90% points. Its count includes its share of the bonds, so a formally empty shell has one too.", "What a shell has below the lowest energy that is counted, as in the 2s bands of N, O and F, is left out, so its count can be short.", "Energies are from the valence-band top, and states are counted down to −12 eV. A shell may have gaps between its marks, so its centre is a mean and needn't be a level. Weight in a distant band can pull a mark far out, and the centre too.", "The shares of the highest filled and the lowest empty state are means over any states that are degenerate with them. Those within 0.3 eV can differ, since a flatter band nearby can outweigh that state.", "The rest of the states lies in shells that aren't named, such as most elements' outer s, or in no orbital, as between the atoms."], "caution": "The crystal's structure or ground state is in some doubt; see the notes after the results.", "values": {"filled_shells": {"C 2p": {"electrons_per_atom": 2.6, "centre_eV": -4.97, "lower_mark_eV": -9.3, "upper_mark_eV": -1.1}, "H 1s": {"electrons_per_atom": 0.6, "centre_eV": -6.35, "lower_mark_eV": -9.5, "upper_mark_eV": -3.3}, "O 2p": {"electrons_per_atom": 4.5, "centre_eV": -3.76, "lower_mark_eV": -8.6, "upper_mark_eV": -1.4}, "N 2p": {"electrons_per_atom": 2.5, "centre_eV": -7.87, "lower_mark_eV": -9.2, "upper_mark_eV": -4.9}}, "shares_within_0.3_eV_of_the_valence_band_top_percent": {"C 2p": 75, "O 2p": 21, "N 2p": 1, "H 1s": 1, "the rest": 2}, "shares_within_0.3_eV_of_the_conduction_band_bottom_percent": {"O 2p": 39, "C 2p": 35, "N 2p": 23, "the rest": 3}, "shares_of_the_highest_filled_state_percent": {"C 2p": 74, "O 2p": 22, "N 2p": 2, "H 1s": 1, "the rest": 2}, "shares_of_the_lowest_empty_state_percent": {"O 2p": 40, "C 2p": 34, "N 2p": 24, "the rest": 2}}, "structure": {"cell": {"a": 9.118, "b": 5.951, "c": 11.93, "beta": 95.25}, "sites": [["C", "2a", 0.0645, 0.0374, 0.3832], ["C", "2a", 0.0753, 0.8406, 0.3218], ["C", "2a", 0.1574, 0.0709, 0.4807], ["C", "2a", 0.1748, 0.6735, 0.3587], ["C", "2a", 0.1992, 1, 0.9611], ["C", "2a", 0.2246, 0.1218, 0.8657], ["C", "2a", 0.2515, 0.0661, 0.0686], ["C", "2a", 0.2601, 0.9074, 0.5151], ["C", "2a", 0.2687, 0.706, 0.456], ["C", "2a", 0.302, 0.323, 0.8777], ["C", "2a", 0.3275, 0.2676, 0.0773], ["C", "2a", 0.3245, 0.4685, 0.7774], ["C", "2a", 0.3525, 0.3979, 0.9848], ["H", "2a", -0.0142, 0.1661, 0.3546], ["H", "2a", 0.0058, 0.817, 0.2441], ["H", "2a", 0.1521, 0.2249, 0.5285], ["H", "2a", 0.1803, 0.5159, 0.3139], ["H", "2a", 0.1812, 0.0613, 0.784], ["H", "2a", 0.2304, 0.9699, 0.1423], ["H", "2a", 0.3508, 0.105, 0.6458], ["H", "2a", 0.357, 0.4974, 0.5698], ["H", "2a", 0.3603, 0.8283, 0.6769], ["H", "2a", 0.4087, 0.5574, 0.9959], ["H", "2a", 0.4726, 0.9438, 0.5876], ["O", "2a", 0.0392, 0.7621, 0.8577], ["O", "2a", 0.1038, 0.6763, 0.0316], ["O", "2a", 0.316, 0.3747, 0.6817], ["O", "2a", 0.3467, 0.6728, 0.7954], ["O", "2a", 0.3587, 0.2299, 0.27], ["O", "2a", 0.3714, 0.5486, 0.4912], ["O", "2a", 0.4282, 0.5416, 0.1973], ["N", "2a", 0.1076, 0.7983, 0.9489], ["N", "2a", 0.3754, 0.3519, 0.1897], ["N", "2a", 0.3665, 0.9462, 0.6116]], "relaxed_in": "r²SCAN+rVV10", "starting_structure": "a measured one from the Crystallography Open Database"}, "ground_state": {"method": "r²SCAN+rVV10", "program": "our DFT code", "energy_above_hull_meV_per_atom": 389, "magnetic_order": "none"}, "notes_on_the_results": {"notes": ["The remaining notes are on the crystal's structure and ground state.", "Its volume ends 7% smaller than in the measured structure from which it began. The calculation leaves out thermal and zero-point expansion.", "In our tests on crystals of molecules, so narrow a gap in r²SCAN+rVV10 was typically 25 to 40% narrower than HSE06's, which may itself be too narrow."]}, "run_times": {"this_property": ["Our DFT code, r²SCAN+rVV10 single point with density of states (68 atoms, 45 k-points, 300-point k-mesh for the density of states): 3.4 min on 16 vCPUs (AMD EPYC)."]}}